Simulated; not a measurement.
{"material": "amorphous SiO₂/largely crystalline HfO₂ with an oxide layer of 75% Sn and 25% Mg", "family": "dipole layers between amorphous silica and largely crystalline hafnia", "design": {"dopant": "Sn", "codopant": "Mg", "share": 25}, "added_cations_1e14_per_cm2": {"Mg": 1.81, "Sn": 5.44}, "method": "Learned potentials made this structure. NEP89 quenched the two films, and PET-MAD relaxed them, and then, with every mass set to 25 u, melted the middle of the stack at 5000 K, held it at 3200 K for 4.5 ps, cooled it to 1400 K in 9 ps and then to 100 K, and relaxed it. r²SCAN at 500 eV (PAW, Γ point, dipole correction) then relaxed it for up to 12 steps, towards 0.12 eV/Å. Atoms tagged 0 stayed where the potentials put them, and those tagged 2 moved as one body. The undoped stacks' and crystalline oxides' values were calculated beforehand in the DFT code, with the same PAW files. A threshold shift is the vacuum step of a blank, which is the same stack with a layer of HfO₂, less this stack's.", "check_against_measurements": "This method missed its check: for six elements, differences between mean shifts were 0.32 V off, where 0.25 was allowed and predicting no change gives 0.44. That supports a large change's direction, and not its size. The other quantities are unchecked. No measured shift was compared for Sn.", "limits": "There is no silicon channel, gate metal or fixed charge, and the layer was put at the interface by hand. The potentials have no explicit long-range electrostatics. PET-MAD's energies favour large dipoles more than r²SCAN's do, so it probably exaggerates differences between layers. The slab's free faces can set its gap. The melt's height is fixed by an assumed volume for each oxide, which the added thickness mostly repeats.", "note": "This is one small glass. Its step scatters from glass to glass by 0.6 to 1.2 V, depending on the layer, so only the mean of many is a prediction. A state's shares are as the DFT code divides it among the atoms, and another division would give other shares.", "zero_of_the_shifts": "The blank only adds HfO₂ to HfO₂, which should shift nothing, yet its vacuum step lies 0.26 ± 0.05 V from that of the stack with no layer, for an unknown cause. So the zero of these shifts is unsure by about that much, and those from the blank were mostly more negative than the measured ones. This layer's mean shift is negative from the blank and positive from the stack with no layer, so the calculation doesn't show which way it moves a threshold.", "threshold_shift_of_all_cells_V": {"mean": -0.098, "standard_error": 0.077, "cells": 116, "mean_from_the_stack_with_no_layer": 0.179}, "r2SCAN": {"vacuum_step_hafnia_less_silica_eV": -1.564, "slab_gap_eV": 2.845, "highest_filled_state_shares": {"O": 0.95, "Si": 0.0, "Hf": 0.04, "Sn": 0.01, "Mg": 0.0}, "lowest_empty_state_shares": {"O": 0.59, "Si": 0.03, "Hf": 0.06, "Sn": 0.31, "Mg": 0.02}, "threshold_shift_V": -0.131, "largest_force_left_eV_per_angstrom": 0.095, "dopants": {"Mg": {"effective_coordination_number": 4.37, "oxygen_bond_angstrom": 2.052, "share_of_its_oxygens_on_Si": 0.57, "share_of_its_oxygens_on_Hf": 0.14}, "Sn": {"effective_coordination_number": 4.94, "oxygen_bond_angstrom": 2.037, "share_of_its_oxygens_on_Si": 0.48, "share_of_its_oxygens_on_Hf": 0.48}}, "Si_O_Si_bridges": 41, "oxygens_on_one_Si": 14, "O_O_bonds": 0}, "structure_from_the_learned_potentials": {"cell_angstrom": [10.5, 10.5, 29.0], "elements": "O O O O O Si Si O O O O O O O Si O O Si O O O Si Si Si Si O O Si O O O Si O Si O O O O O O O Si O O O Si O Si O O Si Si O O Si O Si O O Si Si O O O Si O Si O O Si O Si O O O O Hf Hf O Hf Hf O O O O O O O O Hf O O Hf Hf O Hf O Hf Hf O O O Hf O Hf Hf O Hf O Hf O O O O Hf O Hf Hf O Hf O Hf O Hf O O O O O O O O O O O O O O O Hf Hf Hf O O Sn O O O Sn Mg O Sn O Sn O O O Sn Mg O O O O Sn O O", "tags": "0001000011000001111000010111010011111001001001101011111011010011100111102112122122111112222121222111112112221121221212221112111222121122212121121111111111111111111111", "positions_angstrom": [[8.595, 2.858, 5.311], [7.49, 2.323, 7.621], [4.572, 2.184, 7.905], [5.116, 4.649, 12.262], [8.938, 7.068, 8.562], [7.246, 3.088, 6.212], [4.482, 1.883, 6.316], [7.182, 4.684, 6.494], [8.002, 3.342, 12.212], [4.43, 0.323, 9.704], [0.291, 10.341, 7.975], [3.583, 8.041, 5.859], [9.866, 8.601, 6.269], [5.073, 6.066, 6.423], [10.054, 2.414, 5.913], [10.082, 4.655, 12.031], [8.339, 3.748, 14.765], [4.04, 1.861, 9.421], [2.44, 2.069, 9.876], [5.875, 2.416, 5.632], [7.478, 7.368, 6.461], [3.532, 6.531, 6.463], [8.811, 2.454, 8.543], [4.146, 7.974, 11.893], [6.568, 6.095, 6.998], [8.85, 3.662, 9.632], [2.133, 9.747, 10.472], [1.877, 2.278, 11.441], [2.935, 6.519, 7.984], [3.667, 4.961, 9.819], [10.207, 0.818, 5.575], [3.209, 9.513, 6.447], [0.32, 2.224, 11.814], [10.07, 8.77, 11.81], [0.595, 9.819, 12.585], [2.593, 1.101, 12.324], [8.967, 1.127, 9.446], [2.65, 5.409, 5.649], [6.499, 6.269, 8.619], [4.85, 2.766, 10.496], [4.184, 0.282, 6.071], [2.167, 3.931, 6.19], [1.127, 5.628, 9.865], [8.343, 9.506, 8.088], [10.048, 2.59, 7.523], [7.679, 6.803, 9.61], [5.875, 1.799, 14.096], [9.527, 10.202, 8.985], [8.014, 5.755, 10.797], [0.786, 3.398, 5.487], [4.168, 4.112, 11.1], [2.121, 10.068, 12.078], [9.856, 9.335, 10.303], [4.272, 8.309, 10.313], [1.105, 6.152, 15.02], [2.064, 4.099, 7.825], [3.48, 9.526, 9.59], [3.262, 6.633, 12.104], [1.741, 9.798, 5.851], [8.754, 4.325, 11.122], [8.673, 8.107, 7.293], [3.147, 9.31, 8.049], [0.328, 7.388, 11.929], [5.71, 7.815, 12.493], [7.041, 8.686, 11.893], [3.262, 2.797, 5.786], [2.335, 5.307, 8.895], [7.156, 8.174, 10.356], [6.587, 10.194, 12.376], [6.894, 0.48, 13.78], [8.568, 8.582, 12.461], [0.245, 10.005, 6.385], [3.951, 2.709, 23.622], [0.378, 7.658, 17.908], [0.502, 2.2, 14.873], [1.51, 2.708, 23.683], [9.756, 8.396, 16.329], [2.659, 4.457, 23.257], [9.159, 7.957, 21.668], [6.736, 6.204, 18.265], [0.071, 6.207, 22.158], [9.2, 9.712, 23.619], [4.976, 4.979, 17.831], [5.316, 0.711, 17.598], [5.271, 6.33, 19.915], [2.718, 6.346, 19.754], [4.304, 7.516, 15.075], [9.199, 2.712, 23.621], [6.758, 2.71, 23.676], [2.658, 0.957, 23.256], [6.439, 0.96, 21.858], [4.803, 2.794, 19.933], [7.905, 4.459, 23.25], [4.105, 1.022, 19.288], [1.51, 9.706, 23.682], [0.072, 2.709, 22.153], [9.162, 0.966, 21.665], [3.686, 4.372, 16.429], [6.973, 9.942, 18.294], [7.437, 8.715, 19.677], [3.329, 9.149, 12.696], [10.026, 6.169, 15.376], [2.658, 7.956, 23.259], [4.874, 9.718, 19.87], [1.341, 1.243, 16.44], [5.32, 6.21, 22.148], [6.435, 4.46, 21.859], [7.906, 7.958, 23.251], [6.173, 10.079, 15.063], [9.61, 0.931, 19.324], [3.911, 0.96, 21.671], [10.476, 6.09, 19.984], [6.759, 6.21, 23.674], [3.952, 9.712, 23.628], [9.234, 7.9, 19.458], [3.91, 7.963, 21.672], [1.277, 5.957, 18.34], [7.908, 0.96, 23.248], [1.187, 0.958, 21.867], [0.074, 9.707, 22.152], [2.528, 4.17, 18.331], [9.148, 4.496, 19.505], [7.938, 6.107, 19.882], [5.321, 2.709, 22.15], [2.511, 0.932, 18.304], [1.287, 7.758, 14.914], [10.129, 2.774, 20.06], [1.185, 4.46, 21.871], [1.512, 6.207, 23.689], [3.954, 6.21, 23.625], [7.676, 1.071, 19.118], [6.759, 9.71, 23.676], [2.047, 5.67, 16.287], [10.3, 9.639, 20.03], [9.156, 4.465, 21.666], [3.908, 4.463, 21.669], [9.2, 6.209, 23.63], [6.855, 5.975, 16.052], [1.187, 7.954, 21.87], [4.054, 7.886, 19.45], [5.32, 9.71, 22.153], [3.957, 4.619, 19.578], [0.856, 9.796, 16.253], [6.436, 7.96, 21.86], [1.279, 5.708, 11.829], [3.064, 8.084, 17.774], [3.156, 0.002, 15.405], [1.743, 5.351, 13.788], [8.677, 4.965, 16.291], [4.068, 5.721, 13.628], [2.616, 3.756, 11.801], [9.589, 2.579, 13.506], [8.119, 8.38, 15.208], [4.785, 1.058, 15.678], [8.532, 7.044, 17.603], [3.388, 2.437, 16.181], [7.712, 4.346, 18.01], [2.713, 8.675, 15.932], [6.415, 3.738, 13.596], [8.413, 0.949, 13.86], [5.863, 8.103, 17.586], [4.819, 4.484, 14.884], [10.237, 4.726, 17.758], [6.25, 7.866, 15.548], [8.867, 9.642, 17.678], [10.377, 1.56, 17.642]]}, "structure_after_r2SCAN": {"cell_angstrom": [10.5, 10.5, 29.0], "elements": "O O O O O Si Si O O O O O O O Si O O Si O O O Si Si Si Si O O Si O O O Si O Si O O O O O O O Si O O O Si O Si O O Si Si O O Si O Si O O Si Si O O O Si O Si O O Si O Si O O O O Hf Hf O Hf Hf O O O O O O O O Hf O O Hf Hf O Hf O Hf Hf O O O Hf O Hf Hf O Hf O Hf O O O O Hf O Hf Hf O Hf O Hf O Hf O O O O O O O O O O O O O O O Hf Hf Hf O O Sn O O O Sn Mg O Sn O Sn O O O Sn Mg O O O O Sn O O", "tags": "0001000011000001111000010111010011111001001001101011111011010011100111102112122122111112222121222111112112221121221212221112111222121122212121121111111111111111111111", "positions_angstrom": [[8.595, 2.858, 5.311], [7.49, 2.323, 7.621], [4.572, 2.184, 7.905], [5.153, 4.681, 12.167], [8.938, 7.068, 8.562], [7.246, 3.088, 6.212], [4.482, 1.883, 6.316], [7.182, 4.684, 6.494], [7.964, 3.299, 12.087], [4.476, 0.302, 9.705], [0.291, 10.341, 7.975], [3.583, 8.041, 5.859], [9.866, 8.601, 6.269], [5.073, 6.066, 6.423], [10.054, 2.414, 5.913], [10.056, 4.608, 12.005], [8.34, 3.726, 14.598], [4.071, 1.833, 9.409], [2.473, 2.025, 9.83], [5.875, 2.416, 5.632], [7.478, 7.368, 6.461], [3.532, 6.531, 6.463], [8.811, 2.454, 8.543], [4.152, 7.962, 11.862], [6.568, 6.095, 6.998], [8.846, 3.704, 9.572], [2.153, 9.728, 10.45], [1.898, 2.25, 11.377], [2.935, 6.519, 7.984], [3.667, 4.963, 9.795], [10.207, 0.818, 5.575], [3.209, 9.513, 6.447], [0.331, 2.194, 11.684], [10.085, 8.743, 11.772], [0.609, 9.779, 12.56], [2.592, 1.087, 12.297], [8.97, 1.131, 9.451], [2.65, 5.409, 5.649], [6.499, 6.269, 8.619], [4.874, 2.755, 10.469], [4.184, 0.282, 6.071], [2.167, 3.931, 6.19], [1.1, 5.611, 9.831], [8.343, 9.506, 8.088], [10.048, 2.59, 7.523], [7.679, 6.803, 9.595], [5.885, 1.787, 13.952], [9.527, 10.202, 8.985], [8.012, 5.772, 10.792], [0.786, 3.398, 5.487], [4.185, 4.098, 11.05], [2.13, 10.053, 12.05], [9.88, 9.322, 10.277], [4.301, 8.3, 10.29], [1.083, 6.134, 14.835], [2.064, 4.099, 7.825], [3.508, 9.522, 9.578], [3.253, 6.632, 12.051], [1.741, 9.798, 5.851], [8.73, 4.327, 11.067], [8.673, 8.107, 7.293], [3.147, 9.31, 8.049], [0.311, 7.344, 11.882], [5.728, 7.814, 12.478], [7.054, 8.682, 11.837], [3.262, 2.797, 5.786], [2.335, 5.307, 8.895], [7.142, 8.177, 10.308], [6.599, 10.195, 12.262], [6.91, 0.477, 13.666], [8.577, 8.564, 12.394], [0.245, 10.005, 6.385], [3.935, 2.657, 23.333], [0.333, 7.628, 17.64], [0.53, 2.235, 14.673], [1.494, 2.656, 23.394], [9.731, 8.376, 16.066], [2.643, 4.406, 22.968], [9.143, 7.905, 21.379], [6.688, 6.13, 18.004], [0.054, 6.155, 21.869], [9.184, 9.661, 23.33], [4.922, 4.908, 17.558], [5.264, 0.693, 17.379], [5.258, 6.266, 19.636], [2.722, 6.322, 19.466], [4.275, 7.471, 14.869], [9.183, 2.66, 23.332], [6.742, 2.658, 23.386], [2.642, 0.906, 22.967], [6.423, 0.908, 21.568], [4.772, 2.746, 19.654], [7.889, 4.407, 22.961], [4.046, 0.974, 19.065], [1.493, 9.654, 23.392], [0.056, 2.657, 21.863], [9.146, 0.914, 21.376], [3.586, 4.307, 16.207], [6.937, 9.924, 18.026], [7.405, 8.682, 19.396], [3.343, 9.14, 12.666], [10.0, 6.171, 15.133], [2.642, 7.904, 22.969], [4.878, 9.679, 19.603], [1.317, 1.204, 16.222], [5.304, 6.158, 21.859], [6.418, 4.408, 21.57], [7.89, 7.907, 22.961], [6.165, 10.072, 14.929], [9.588, 0.875, 19.049], [3.895, 0.908, 21.382], [10.446, 6.038, 19.717], [6.742, 6.158, 23.385], [3.936, 9.66, 23.339], [9.194, 7.867, 19.181], [3.894, 7.912, 21.382], [1.247, 5.944, 18.113], [7.892, 0.908, 22.959], [1.171, 0.907, 21.578], [0.058, 9.655, 21.863], [2.46, 4.112, 18.104], [9.114, 4.44, 19.231], [7.906, 6.055, 19.605], [5.305, 2.657, 21.86], [2.448, 0.892, 18.094], [1.286, 7.722, 14.648], [10.108, 2.723, 19.771], [1.169, 4.408, 21.582], [1.495, 6.155, 23.4], [3.938, 6.158, 23.336], [7.652, 1.029, 18.854], [6.743, 9.658, 23.387], [2.022, 5.697, 16.107], [10.284, 9.584, 19.747], [9.14, 4.414, 21.377], [3.891, 4.412, 21.379], [9.184, 6.157, 23.341], [6.804, 5.932, 15.756], [1.171, 7.902, 21.58], [4.07, 7.854, 19.15], [5.304, 9.659, 21.864], [3.92, 4.57, 19.307], [0.824, 9.768, 15.978], [6.42, 7.909, 21.57], [1.266, 5.667, 11.771], [3.02, 8.119, 17.528], [3.146, -0.026, 15.186], [1.742, 5.252, 13.677], [8.653, 4.988, 16.067], [4.12, 5.725, 13.53], [2.643, 3.719, 11.74], [9.588, 2.582, 13.347], [8.066, 8.366, 14.98], [4.749, 1.046, 15.477], [8.488, 6.979, 17.317], [3.319, 2.376, 15.969], [7.669, 4.292, 17.742], [2.686, 8.65, 15.672], [6.421, 3.725, 13.491], [8.432, 0.937, 13.747], [5.807, 8.034, 17.358], [4.787, 4.395, 14.728], [10.204, 4.705, 17.496], [6.215, 7.828, 15.313], [8.84, 9.584, 17.433], [10.31, 1.52, 17.358]]}, "run_times": ["melt and quench of 2 cells with the learned potential PET-MAD, 64 runs (166 atoms): 2,126 to 6,181 s each on 4 vCPUs (AMD EPYC, Intel Xeon).", "r²SCAN relaxation, 127 runs (166 atoms): 137 to 1,280 s each on 16 vCPUs (AMD EPYC, Intel Xeon).", "HSE06 single point, 4 runs (166 atoms): 487 to 764 s each on 16 vCPUs (AMD EPYC, Intel Xeon)."]}